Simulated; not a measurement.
{"formula": "MgBeSn2As4", "space_group": "I-4", "property": "surface energy and band edges", "of": {"face": "(1 1 0)", "terminations": ["BeSnAs2, with As at 1.84 Å beneath it as cut", "As, with MgSn at 0.21 Å beneath it as cut"]}, "method": {"name": "r²SCAN+rVV10 on a slab, with HSE06 for the band edges that are marked so", "program": "dft", "known_error": "In our tests on ten faces, ionisation energies were on average 0.4 eV off in HSE06 and 0.8 in r²SCAN, and up to 1.1 and 1.7 too low (MgO), and seven faces' affinities 0.3 and 0.4 eV off on average, and up to 0.9 and 1.2; the surface energy is untested."}, "notes": ["The band edges are the crystal's own, and leave out the face's states in the gap, which either side may hold.", "The cut breaks 4.2 Sn–As (2.61 to 2.63 Å), 2.1 Be–As (2.28 Å) and 2.1 Mg–As (2.57 Å) bonds per nm², for the two new faces together.", "The slab's two sides differ, so its energy and stress are their means, and any pair of numbers is in the order of the terminations.", "The slab is bare and stoichiometric. A learned potential (PET-OMat) chose its cut and starting positions, from which r²SCAN+rVV10 relaxed it, with its middle held. A reconstruction may have been missed.", "The remaining notes are on the crystal's structure and ground state.", "With spin–orbit coupling a gap in r²SCAN+rVV10 is usually too narrow, so it needn't be nearer the real one than the gap without."], "caution": "The crystal's structure or ground state is in some doubt; see the notes after the results.", "structure": {"cell": {"a": 5.787, "c": 11.729}, "sites": [["Mg", "2a", 0, 0, 0], ["Be", "2c", 0, 0.5, 0.25], ["Sn", "2b", 0, 0, 0.5], ["Sn", "2d", 0, 0.5, 0.75], ["As", "8g", 0.2217, 0.273, 0.1341]], "relaxed_in": "r²SCAN+rVV10", "starting_structure": "a calculated one from the Open Quantum Materials Database", "slab": {"atoms": 40, "thickness_A": 20.5, "surface_cell": {"a": 7.15, "b": 7.15, "gamma": 110.2}}}, "values": {"mean_surface_energy_J_per_m2": 0.84, "ionisation_energy_eV": [5.4, 5.0], "electron_affinity_eV": [4.48, 4.08], "ionisation_energy_hse06_eV": [5.54, 5.14], "electron_affinity_hse06_eV": [4.27, 3.87], "empty_surface_states_below_conduction_bottom_eV": 0.24, "mean_tensile_surface_stress_averaged_over_directions_N_per_m": 0.6, "outer_atoms_move_out_from_slab_middle_A": [{"As": {"least": 0.14, "greatest": 0.42}, "Sn": -0.45, "Be": -0.51}, {"As": 0.04}]}, "ground_state": {"method": "r²SCAN+rVV10", "program": "dft", "energy_above_hull_meV_per_atom": 23, "magnetic_order": "none"}, "notes_on_the_results": {"notes": ["The values leave out spin–orbit coupling, which takes the crystal's gap from 0.92 to 0.82 eV, and can move both band edges.", "The remaining notes are on the crystal's structure and ground state.", "At its size, the gap in r²SCAN+rVV10 is typically 20 to 40% too narrow, by our tests, and can be under half the real one."]}, "run_times": {"this_property": ["The learned potential PET-OMat, first guess at the structure, which DFT may not use (8 atoms): 11 s on 4 vCPUs (AMD EPYC).", "The learned potential PET-OMat, screening and relaxations of candidate slabs, 3 runs (at most 128 atoms): from 89 s (1 face) to 7.9 min (14 faces) on 16 vCPUs (AMD EPYC), summing to 11 min.", "r²SCAN+rVV10 single point, 21 runs: from 14 s (24 atoms, 9 k-points, cell with vacuum) to 4.3 min (64 atoms, 50 k-points, cell with vacuum) on 16 vCPUs (AMD EPYC), summing to 26 min.", "r²SCAN+rVV10 single point, 2 runs (8 atoms): 18 s (144 k-points) and 19 s (140 k-points) on 4 vCPUs (AMD EPYC).", "r²SCAN+rVV10 relaxation in a fixed cell, 7 runs (cell with vacuum): from 34 s (24 atoms, 16 k-points, 5 steps) to 4.5 min (64 atoms, 21 k-points, 8 steps) on 16 vCPUs (AMD EPYC), summing to 13 min.", "r²SCAN+rVV10 single point with band energies, 2 runs (cell with vacuum): 67 s (40 atoms, 16 k-points, bands at 20 k-points) and 3.1 min (64 atoms, 15 k-points, bands at 22 k-points) on 16 vCPUs (AMD EPYC).", "r²SCAN+rVV10 single point with band energies, 2 runs (8 atoms, bands at 1 k-point): 7 s (75 k-points) and 12 s (5×5×5 k-mesh) on 4 vCPUs (AMD EPYC).", "HSE06 single point with band energies (8 atoms, 75 k-points, bands at 2 k-points): 17 s on 16 vCPUs (AMD EPYC).", "HSE06 single point, 3 runs (cell with vacuum): from 70 s (24 atoms, 9 k-points) to 8.7 min (48 atoms, 8 k-points) on 16 vCPUs (AMD EPYC), summing to 13 min.", "Together these used 18 vCPU-hours.", "These runs were for 4 cuts of its faces together."]}}